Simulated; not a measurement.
{"formula": "C2H12F4N2O2V", "space_group": "P2_1", "property": "relaxed structure and formation energy", "method": {"name": "r²SCAN+U+rVV10 (U = 1 eV on V)", "program": "dft", "known_error": "On molecular and organic crystals with hydrogen in our tests, none with a Hubbard U, it put 14 formation energies 0.1 eV per atom below their measured enthalpies, and made volumes 5% too small, on average. Its competing phases and elements may have used any of our builds. Put on one zero, their energies agreed within 0.13 meV per atom in nine of ten, but about one magnetic run in fifty ended in another state."}, "notes": ["The hull is built from a list of measured and predicted phases of these elements, in the same method. Most of those were relaxed by a learned potential and then loosely by DFT, which in a few left the potential's cell as it was.", "The energies of the metals with a U, and of O₂, F₂ and Cl₂, each have a shift that is fitted to measured formation enthalpies.", "In our tests on fluorides of Cr and Co, the method favoured the metal's higher valence by about 0.2 eV per metal atom, which bears on the energy above the hull.", "The formation energy leaves out zero-point energy, which matters with so much hydrogen, and in our tests those of compounds rich in N–H bonds lay 0.06 to 0.19 eV per atom below their measured enthalpies.", "An organic compound can lie far above the hull and still keep, since its bonds change only over high barriers.", "The groups are judged by their atoms' distances, and leave out bonds to metals.", "A label such as N1 counts that element's sites, in the structure's order.", "Our list of phases has no other structure of this formula, so none was compared.", "In our tests on six oxides and oxyhalides of Ti or V with one d electron, the gap in r²SCAN with a U was 0.1 to 0.7 eV too narrow in three, but about 0.8 too wide in the three whose measured gaps are only 0.1 to 0.2 eV.", "r²SCAN+U+rVV10 can choose the wrong magnetic order, or give one to a crystal that really has none.", "A U can give moments to a compound with one d electron that really has none, as it does the metal SrVO₃, and VO₂, whose ions really pair."], "caution": "Some of these results are doubtful; see the notes after them.", "structure": {"cell": {"a": 6.545, "b": 5.727, "c": 9.693, "beta": 95.34}, "sites": [["N", "2a", 0.2003, 0, 0.1565], ["N", "2a", 0.2488, 0.5118, 0.4193], ["H", "2a", 0.0788, 0.0809, 0.1963], ["H", "2a", 0.0956, 0.657, 0.1636], ["H", "2a", 0.099, 0.8337, 0.4019], ["H", "2a", 0.1176, 0.4147, 0.3917], ["H", "2a", 0.1667, 0.9907, 0.0498], ["H", "2a", 0.2693, 0.5205, 0.5254], ["H", "2a", 0.3297, 0.0985, 0.18], ["H", "2a", 0.2788, 0.3364, 0.7962], ["H", "2a", 0.3652, 0.6866, 0.1721], ["H", "2a", 0.3698, 0.8486, 0.4117], ["H", "2a", 0.371, 0.4191, 0.3865], ["H", "2a", 0.3504, 0.4386, 0.9435], ["V", "2a", 0.2826, 0.8375, 0.7663], ["C", "2a", 0.2259, 0.7577, 0.2092], ["C", "2a", 0.2358, 0.7552, 0.3658], ["O", "2a", 0.2661, 0.4718, 0.857], ["O", "2a", 0.2886, 0.0927, 0.6932], ["F", "2a", 0.0614, 0.6968, 0.6485], ["F", "2a", 0.0876, 0.8862, 0.8965], ["F", "2a", 0.5023, 0.359, 0.088], ["F", "2a", 0.4763, 0.6825, 0.6578]], "relaxed_in": "r²SCAN+U+rVV10 (U = 1 eV on V)", "before_relaxation": {"source": "a measured one from the Crystallography Open Database", "space_group": "P2_1", "cell": {"a": 6.584, "b": 5.827, "c": 9.948, "beta": 97.23}, "sites": [["N", "2a", 0.1839, 0, 0.1566], ["N", "2a", 0.2381, 0.5258, 0.4189], ["H", "2a", 0.0693, 0.0655, 0.1823], ["H", "2a", 0.0845, 0.6721, 0.1728], ["H", "2a", 0.1007, 0.8407, 0.3933], ["H", "2a", 0.1245, 0.4451, 0.3856], ["H", "2a", 0.1738, 0.9964, 0.0646], ["H", "2a", 0.2483, 0.5301, 0.5109], ["H", "2a", 0.2956, 0.0838, 0.19], ["H", "2a", 0.299, 0.3793, 0.819], ["H", "2a", 0.3286, 0.6919, 0.1812], ["H", "2a", 0.3451, 0.853, 0.4016], ["H", "2a", 0.3511, 0.4566, 0.3934], ["H", "2a", 0.355, 0.4463, 0.94], ["V", "2a", 0.3003, 0.8391, 0.7663], ["C", "2a", 0.2051, 0.764, 0.2102], ["C", "2a", 0.2225, 0.7646, 0.3643], ["O", "2a", 0.2895, 0.4815, 0.854], ["O", "2a", 0.2982, 0.0932, 0.696], ["F", "2a", 0.0716, 0.7075, 0.6489], ["F", "2a", 0.1138, 0.8904, 0.8956], ["F", "2a", 0.4739, 0.3665, 0.0963], ["F", "2a", 0.4844, 0.6946, 0.6548]]}}, "values": {"formation_energy_eV_per_atom": -1.137, "energy_above_hull_meV_per_atom": 62, "band_gap_eV": 2.43, "gap_is_direct": true, "least_direct_gap_eV": 2.43, "density_g_per_cm3": 2.05, "volume_Å3_per_atom": 7.86, "magnetic_order": "ferromagnetic", "kind_of_order_is_decided_in_this_method": false, "net_moment_μB_per_formula_unit": 1.0, "covalent_groups_of_non_metals_per_formula_unit": {"C2H10N2": 1, "H2O": 1}, "dimensions_of_bonding": 0, "is_polar": true, "nearest_neighbours_Å": {"H–O": 0.98, "N–H": 1.03, "H–C": 1.09, "V–O": 1.63, "H–F": 1.64}, "neighbours": {"N1 and N2": "3 H at 1.03 to 1.04 Å and 1 C at 1.48 to 1.49 Å", "H1, H7 and H11": "1 N at 1.03 Å, facing 1 F at 1.76 to 1.99 Å (N–H···F 140 to 161°)", "H2, H3, H9 and H10": "1 C at 1.09 Å", "H4 and H5": "1 N at 1.04 Å, facing 1 F at 1.64 to 1.73 Å (N–H···F 160 to 166°)", "H6": "1 N at 1.03 Å, facing 1 F at 2.01 Å (N–H···F 133°)", "H8": "1 O at 0.98 Å, facing 1 O at 1.72 Å (O–H···O 177°)", "H12": "1 O at 0.98 Å, facing 1 F at 1.70 Å (O–H···F 175°)", "V": "2 O at 1.63 and 2.28 Å and 4 F (2 at 1.90, 1 at 1.93 and 1 at 1.94 Å) [VO₂F₄ octahedron, uneven bonds, angles 78 to 103°]", "C1 and C2": "2 H at 1.09 Å (108 to 109° apart), 1 N at 1.48 to 1.49 Å and 1 C at 1.51 Å (N–C–C 110 to 111°)", "O1": "2 H at 0.98 Å (107° apart) and 1 V at 2.28 Å", "O2": "1 V at 1.63 Å", "F1, F2, F3 and F4": "1 H at 1.64 to 1.76 Å (bonded to another atom) and 1 V at 1.90 to 1.94 Å"}, "lowest_mixture_of_other_formulas": [{"formula": "NH4F", "space_group": "P-43m", "share_of_atoms": 0.348, "formation_energy_eV_per_atom": -0.957, "structure_is_from": "our own calculations"}, {"formula": "NH4VF4", "space_group": "P4_2/mbc", "share_of_atoms": 0.29, "formation_energy_eV_per_atom": -1.883, "structure_is_by_analogy": true}, {"formula": "H2O", "space_group": "R-3", "share_of_atoms": 0.13, "formation_energy_eV_per_atom": -1.085, "structure_is_from": "the Materials Project"}, {"formula": "V(OH)3", "space_group": "R-3", "share_of_atoms": 0.101, "formation_energy_eV_per_atom": -1.631, "structure_is_by_analogy": true}, {"formula": "C", "share_of_atoms": 0.076}, {"formula": "CH4", "space_group": "I-43m", "share_of_atoms": 0.054, "formation_energy_eV_per_atom": -0.258, "structure_is_from": "the Materials Project"}], "energy_above_that_mixture_meV_per_atom": 62}, "measured": ["Measured at 93 K: a = 6.584 Å, b = 5.827 Å, c = 9.948 Å and β = 97.23° (Stephens et al., Journal of Materials Chemistry, 2005; COD 7203834). The relaxed volume is 4.5% smaller. In the measured cell, the relaxed fractional coordinates put every atom but H within 0.22 Å of its measured place, and every H within 0.33 Å. A measured place of H is often rough, above all where it was found with X-rays, which hardly see H and put it too near the atom that it is bonded to."], "notes_on_the_results": {"notes": ["DFT reaches this structure both by itself and after a learned potential has taken the relaxation's first steps. No distortion of lower symmetry was looked for, except any that an order of spins or orbitals brings, so the crystal may be unstable against one.", "The lowest orders that were compared lie within 1 meV per magnetic atom of each other, so in this method the crystal would order only below about 10 K, if at all, unless other pairs of spins couple more strongly.", "The strongest bonds, judged by their lengths, form separate C₂H₁₀N₂ and VO₂H₂F₄ groups, and the shortest contact between those is H–F at 1.64 Å. Between atoms other than H it is N–F at 2.64 Å.", "The formation energy is relative to N₂ molecules, H₂ molecules, V's fitted energy, graphite, O₂'s fitted energy and F₂'s fitted energy.", "The NH₄F in the mixture lies 11 meV per atom below a measured form, which is in space group P6_3mc (COD 2107259).", "The magnetic order is undecided, since the lowest states are too close to rank with confidence.", "Occupations of the d shells' natural orbitals, out of 1 for each spin, with U = 1 eV on V: V, majority 0.99, 0.36, 0.28, 0.27, 0.21 and minority 0.31, 0.22, 0.21, 0.20, 0.09.", "The electrons with a U may settle in several states, and this is the lowest that a search found in this cell.", "The band gap is direct, at Γ. Both edges of the gap belong to the majority spin."]}, "run_times": {"relaxation_and_ground_state": ["The learned potential PET-OMat, first guess at the structure, which DFT may not use (46 atoms): 20 s on 4 vCPUs (Intel Xeon).", "r²SCAN+U+rVV10 single point, 19 runs (spin-polarised): from 10 s (46 atoms, 18 k-points, light settings) to 28 s (92 atoms, 12 k-points, light settings) on 16 vCPUs (Intel Xeon), summing to 5.3 min.", "r²SCAN+U+rVV10 single point (46 atoms, 18 k-points, light settings): 26 s on 4 vCPUs (Intel Xeon).", "r²SCAN+U+rVV10 search for the lowest filling of the orbitals, 3 runs (46 atoms, 8 k-points, spin-polarised, light settings): 33 to 55 s each on 4 vCPUs (Intel Xeon), summing to 2.1 min.", "r²SCAN+U+rVV10 relaxation, 6 runs (46 atoms, spin-polarised): from 24 s (24 k-points, 2 steps) to 74 s (120 k-points, 2 steps) on 16 vCPUs (Intel Xeon), summing to 4.8 min.", "r²SCAN+U+rVV10 single point with band energies, 2 runs (46 atoms, 120 k-points, spin-polarised): 77 s (bands at 15 k-points) and 2.0 min (bands at 86 k-points) on 16 vCPUs (Intel Xeon).", "Together these used 3.8 vCPU-hours."]}}